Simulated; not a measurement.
{"material": "amorphous Si₆₅Al₃₀Y₅ oxynitride with 55% N", "nominal_atomic_percent": {"Al": 12.34, "N": 32.38, "O": 26.49, "Si": 26.73, "Y": 2.06}, "how_its_cells_were_made": "The learned potential PET-MAD-S 1.6 cooled 6 melts of about 100 atoms (starting temperature 3700 to 4200 K) at 82 to 93 K/ps, with its pressure corrected to DFT's, to 45% of their starting temperature, and then to 300 K in a few ps. VASP, in r²SCAN+rVV10 without spin, then relaxed each glass's atoms and volume at 0 K. Springs kept the hot anions from pairing. So fast a quench leaves more disorder than a real glass has, and the composition may really crystallise or unmix.", "cell": "Number 4 of 6. One cell's values scatter about the glass's.", "atoms_in_the_cell": {"Al": 12, "N": 32, "O": 27, "Si": 27, "Y": 2}, "structure": {"method": "A learned potential's quench, last relaxed in r²SCAN+rVV10 by our DFT code.", "cubic_cell_side_angstrom": 10.65, "positions_angstrom": {"Al": [[7.06, 1.8, 3.39], [1.91, 5.96, 3.79], [7.69, 10.03, 1.55], [7.55, 3.89, 4.75], [1.74, 1.14, 1.63], [9.53, 1.8, 0.28], [4.52, 4.69, 4.54], [8.57, 6.04, 7.47], [5.55, 8.48, 1.16], [2.42, 9.08, 10.54], [7.54, 6.58, 0.07], [2.89, 4.2, 1.68]], "N": [[3.95, 3.74, 3.1], [3.91, 9.1, 3.67], [8.42, 3.25, 0.23], [8.12, 5.71, 9.23], [9.64, 9.5, 5.37], [6.26, 2.2, 1.72], [1.57, 7.56, 2.9], [4.69, 1.35, 10.1], [1.78, 10.07, 4.27], [3.55, 6.3, 4.7], [2.64, 10.16, 8.91], [8.19, 3.36, 3.04], [3.99, 1.25, 4.78], [6.74, 5.11, 1.13], [6.53, 2.38, 5.1], [1.94, 9.97, 1.42], [4.95, 1.26, 7.57], [7.78, 0.16, 3.2], [3.71, 6.88, 8.68], [1.8, 7.22, 0.07], [1.08, 4.88, 4.99], [5.8, 7.11, 10.46], [0.28, 2.8, 6.86], [5.6, 8.83, 8.04], [1.38, 5.11, 2.11], [6.97, 9.97, 6.31], [9.95, 1.25, 9.23], [5.94, 7.58, 5.14], [7.68, 8.17, 1.29], [10.27, 1.08, 4.44], [7.06, 0.65, 8.84], [5.01, 7.13, 2.35]], "O": [[8.74, 3.43, 8.16], [6.24, 5.14, 4.14], [3.51, 9.79, 6.38], [9.68, 9.15, 2.8], [4.21, 8.89, 10.54], [3.84, 5.33, 0.55], [6.36, 3.44, 9.09], [8.31, 6.93, 3.71], [10.26, 5.55, 7.13], [1.62, 8.12, 7.14], [7.85, 7.56, 6.97], [8.98, 9.62, 8.19], [1.89, 2.12, 3.13], [2.59, 2.25, 8.63], [8.63, 0.12, 0.26], [1.06, 0.01, 6.76], [9.97, 6.82, 1.55], [5.9, 10.25, 1.24], [4.38, 3.68, 6.01], [0.08, 1.78, 1.49], [7.83, 5.39, 5.85], [3.82, 1.17, 2.03], [8.83, 1.08, 6.68], [0.36, 3.48, 9.53], [2.39, 4.81, 9.17], [2.4, 2.89, 0.51], [9.35, 3.52, 5.25]], "Si": [[6.09, 10.46, 7.69], [9.18, 10.32, 3.88], [4.85, 7.92, 9.29], [7.91, 4.05, 9.45], [0.5, 10.4, 5.27], [5.32, 6.0, 1.11], [10.17, 2.66, 8.38], [6.5, 8.32, 6.58], [5.18, 1.12, 1.09], [3.51, 2.15, 3.39], [2.9, 6.17, 9.96], [0.01, 4.37, 6.11], [9.82, 1.99, 5.81], [7.35, 3.57, 1.54], [2.18, 9.6, 7.37], [5.03, 2.18, 5.85], [5.93, 1.91, 9.02], [7.13, 6.42, 4.72], [3.55, 0.96, 8.85], [3.41, 10.26, 4.83], [8.67, 0.19, 9.23], [4.56, 7.54, 3.96], [1.0, 6.71, 1.54], [8.91, 7.74, 2.39], [8.65, 10.07, 6.63], [2.21, 9.11, 2.89], [1.95, 3.32, 9.65]], "Y": [[10.59, 3.39, 3.08], [2.42, 6.22, 6.86]]}}, "density": {"method": "The volume that VASP's r²SCAN+rVV10 gave after the learned potential's quench.", "known_error": "It was 4% from the measured density (root mean square) in 45 oxide glasses and dense films.", "g_per_cm3": 2.94}, "thermal_conductivity": {"method": "Calculated by the harmonic theory of Allen and Feldman, in r²SCAN+rVV10 without spin, by our plane-wave PAW DFT code. That relaxed the cell's atoms again at its volume, to 0.003 eV/Å, and found its force constants by perturbation theory, at 500 eV and Γ. They were interpolated to 4×4×4 wavevectors, with the long-ranged forces of the Born charges. A mode's diffusivity sums its couplings to the others by the heat flux, and we gave that sum's delta function a Gaussian's standard deviation of 1.7 meV, which is four spacings of the lower half of the modes. The modes have Bose–Einstein statistics, and the structure is frozen at every temperature. Anharmonicity, the long free paths of sound waves, any electrons' heat and a film's interfaces are left out.", "known_error": "It usually reads low, and it failed its check on films. For about 55 bulk oxide glasses at room temperature, it gave a median 0.8 of the measured value, and 0.65 to 1.1 for eight in ten. About a quarter of those were measured as diffusivities, which we multiplied by our own heat capacities. For 19 oxide and nitride films the median was 0.8 too, but that range was 0.5 to 1.6, and it predicted the changes between one laboratory's films no better than assuming none. In–Zn and In–Ga–Zn oxides read 0.45 to 0.75, and no oxide of Hf or Zr could be checked. Other temperatures are nearly unchecked, and the cold values can be much lower still, as Si₃N₄'s was at 100 K.", "cautions": ["Some of these results are doubtful; see the notes after them."], "at_300_k_w_per_m_k": 1.1, "along_x_y_and_z_at_300_k_w_per_m_k": [1.0, 1.21, 1.08], "by_temperature_w_per_m_k": {"100 K": 0.441, "150 K": 0.68, "200 K": 0.86, "250 K": 0.995, "300 K": 1.1, "400 K": 1.24, "500 K": 1.32, "600 K": 1.37}, "notes_on_the_results": {"cautions": ["In this cell, halving or doubling the Gaussian changes the value at 100 K by 11%."]}}, "dielectric_response": {"method": "Perturbation theory in r²SCAN+rVV10 by our DFT code, on a shifted 2×2×2 mesh, with the ions' part from the harmonic modes at Γ. One soft mode can dominate that part in a cell.", "known_error": "These weren't themselves checked against measurements. In 356 oxide cells both constants were a median 2% above those of a method in VASP, whose static constant erred by about 25% against measured oxides. That one was 1.6 to 1.8 times too high for five of nine films with much La or Zr, and only 0.4 to 0.6 of the four highest measured constants, those of Nb₂O₅, SrTa₂O₆, LaLuO₃ and a bismuth borate.", "electronic_dielectric_constant": 3.32, "static_dielectric_constant": 7.67, "mean_born_charges_e": {"Al": 2.67, "N": -2.26, "O": -1.94, "Si": 3.15, "Y": 3.71}}, "run_times": ["r²SCAN+rVV10 relaxation, perturbation theory with a field and Allen–Feldman sums in our DFT code (100 atoms): 431 s on 16 vCPUs (AMD EPYC)."]}